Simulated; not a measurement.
{"formula": "C18H14N2O5", "space_group": "Cmc2_1", "property": "spin–orbit splittings at the band edges", "method": {"name": "r²SCAN with spin–orbit coupling", "program": "dft", "known_error": "In our tests on 11 semiconductors with no atom heavier than tellurium, r²SCAN's split-off energies were typically 5% under the measured ones (in Carrier and Wei, arXiv:cond-mat/0403409), while its gaps are usually too narrow, and its spin splittings have had only one test against measurement (Sakano et al., arXiv:1205.3005)."}, "notes": ["The bands, and so the gap, were made self-consistent with spin–orbit coupling, with no atom moved.", "Coordinates of k are in the reciprocal axes of the conventional cell.", "The remaining notes are on the crystal's structure and ground state.", "In a crystal of molecules, the gap in r²SCAN+rVV10 was typically 35 to 45% narrower than by G₀W₀ in our tests."], "values": {"r²SCAN_gap_without_the_coupling_eV": 2.8, "r²SCAN_gap_with_the_coupling_eV": 2.8, "valence_top_at": "near k = (1, 0, 0.25)", "conduction_bottom_at": "zone-boundary point k = (1, 0, 0)", "valence_spin_splitting_meV": 0, "conduction_spin_splitting_meV": 0, "conduction_spin_splitting_coefficient_α_eV_Å": "under 0.05"}, "structure": {"cell": {"a": 36.35, "b": 6.713, "c": 5.905}, "sites": [["C", "8b", 0.0292, 0.2225, 0], ["C", "8b", 0.0661, 0.2378, 0.0889], ["C", "8b", 0.0726, 0.3094, 0.3076], ["C", "8b", 0.0956, 0.1784, 0.9524], ["C", "8b", 0.1083, 0.3217, 0.3882], ["C", "8b", 0.1311, 0.1899, 0.0344], ["C", "8b", 0.1377, 0.2604, 0.2532], ["C", "8b", 0.1762, 0.2577, 0.3372], ["C", "8b", 0.2155, 0.3003, 0.6481], ["H", "8b", 0.0497, 0.3504, 0.4155], ["H", "8b", 0.0902, 0.1214, 0.7843], ["H", "8b", 0.1135, 0.3771, 0.5571], ["H", "8b", 0.1542, 0.144, 0.931], ["H", "8b", 0.2129, 0.347, 0.8234], ["H", "8b", 0.2248, 0.1463, 0.6398], ["H", "8b", 0.2345, 0.3954, 0.5555], ["O", "4a", 0, 0.2562, 0.1379], ["O", "8b", 0.179, 0.3154, 0.5533], ["O", "8b", 0.2022, 0.204, 0.224], ["N", "8b", 0.019, 0.1778, 0.7947]], "relaxed_in": "r²SCAN+rVV10", "starting_structure": "a measured one from the Crystallography Open Database"}, "ground_state": {"method": "r²SCAN+rVV10", "program": "dft", "energy_above_hull_meV_per_atom": 249, "magnetic_order": "none"}, "notes_on_the_results": {"notes": ["Without the coupling, neither edge is a threefold level that lies clear of the other bands, so no split-off energy is given.", "Spins at the valence edge: the band's two branches lie within 1 meV of each other. The edge is a valley away from the k-points at which time reversal makes them meet, so it has no linear coefficient.", "Spins at the conduction edge: the band's two branches lie within 1 meV of each other. Near the zone-boundary point k = (1, 0, 0) they have no splitting that is linear in k, or one with a coefficient under 0.05 eV Å.", "The remaining notes are on the crystal's structure and ground state.", "Its volume ends 7% smaller than in the measured structure from which it began. The calculation leaves out thermal and zero-point expansion."]}, "run_times": {"this_property": ["r²SCAN single point, 2 runs (78 atoms): 21 s (24 k-points) and 30 s (56 k-points) on 16 vCPUs (Intel Xeon).", "r²SCAN single point with band energies, 2 runs (78 atoms, 24 k-points): 25 s (bands at 12 k-points) and 51 s (bands at 31 k-points) on 16 vCPUs (Intel Xeon).", "r²SCAN+SOC single point with band energies (78 atoms, 24 k-points, with a search for the band edges over many further k-points): 5.3 min on 16 vCPUs (Intel Xeon).", "Together these used 2.0 vCPU-hours."]}}